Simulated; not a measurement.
{"formula": "K2USb2S6", "space_group": "C2/m", "property": "electric field gradients and quadrupole couplings", "method": {"name": "r²SCAN+rVV10", "program": "dft", "known_error": "In our tests on 74 crystals, none a known magnet or with a U, 83 quadrupole couplings lay typically 10% from the measured ones, but small ones can be far off, and in four salts with nearly degenerate d orbitals Fe's Mössbauer splittings were mostly 1.6 to 3 times too large."}, "notes": ["The gradients are for atoms at rest. Vzz is the tensor's principal value of largest size. A coupling is the size of eQVzz/h, for the isotope's tabulated quadrupole moment Q (Stone, IAEA, INDC(NDS)-0833, 2021). A site's number counts its element's sites in the structure's order.", "Spin–orbit coupling is left out, which can move the gradients at and beside U and Sb. In our tests it moved some heavy elements' by next to nothing, and Bi's in Bi₂Se₃ by over half.", "The gradients are those of the magnetic state, whose order, uneven filling of the orbitals or slight distortion can give a site a gradient or an asymmetry that the structure's symmetry forbids. Where it makes a site's atoms differ, the largest is given. An NQR line leaves out the hyperfine field of that order, which would split it.", "The remaining notes are on the crystal's structure and ground state.", "A partly filled 5f shell has several states in r²SCAN, and a calculation can end in one that is up to 0.1 eV per atom above the lowest, with another gap and another ranking of the magnetic orders.", "The ground state's moments on uranium are the spins alone, without the orbital moments that spin–orbit coupling brings. The real moments on uranium, and their order, may be quite different, or they may vanish.", "r²SCAN puts the filled 5f levels of uranium too high and the empty ones too low, so the real gap may be much wider than r²SCAN's.", "With spin–orbit coupling a gap in r²SCAN+rVV10 is usually too narrow, so it needn't be nearer the real one than the gap without.", "r²SCAN+rVV10 can choose the wrong magnetic order, or give one to a crystal that really has none."], "caution": "Some of these results are doubtful; see the notes after them.", "structure": {"cell": {"a": 6.945, "b": 12.086, "c": 7.749, "beta": 107.96}, "sites": [["K", "4g", 0, 0.1691, 0], ["U", "2c", 0, 0, 0.5], ["Sb", "4h", 0, 0.3305, 0.5], ["S", "4i", 0.2527, 0, 0.2993], ["S", "8j", 0.2304, 0.1675, 0.6992]], "relaxed_in": "r²SCAN+rVV10", "starting_structure": "a calculated one from the Alexandria database"}, "values": {"sites": {"K": {"Vzz_1e21_V_per_m2": -1.62, "asymmetry": 0.33, "isotope": "39K", "quadrupole_coupling_size_MHz": 2.37, "highest_NQR_line_MHz": 1.21}, "U": {"Vzz_1e21_V_per_m2": null}, "Sb": {"Vzz_1e21_V_per_m2": -2.87, "asymmetry": 0.84, "Vzz_axis": "at 50° to its shortest bond (to S)", "isotope": "121Sb", "quadrupole_coupling_size_MHz": 37.6, "highest_NQR_line_MHz": 10.2}, "S1": {"Vzz_1e21_V_per_m2": -6.42, "asymmetry": 0.13, "isotope": "33S", "quadrupole_coupling_size_MHz": 10.8, "highest_NQR_line_MHz": 5.4}, "S2": {"Vzz_1e21_V_per_m2": -7.28, "asymmetry": 0.26, "isotope": "33S", "quadrupole_coupling_size_MHz": 12.2, "highest_NQR_line_MHz": 6.18}}}, "ground_state": {"method": "r²SCAN+rVV10", "program": "dft", "energy_above_hull_meV_per_atom": 41, "magnetic_order": "antiferromagnetic"}, "notes_on_the_results": {"notes": ["In 10²¹ V/m², Vzz comes out as −13.5 (asymmetry 0.10) at U. That isn't given as a value, since the f shell may be partly filled, and this calculation can't be relied on for which of its orbitals are filled.", "By Löwdin's projections, Sb's p orbital along the axis of Vzz holds 0.76 electrons, and the two across it 0.73 each on average. These counts move charge from anions to cations, so they compare only between sites with like neighbours, and to about 0.03 electron. In our tests an imbalance of under 0.2 electron followed the gradient poorly.", "Where the asymmetry is near 1, Vzz's sign and axis say little."]}, "run_times": {"this_property": ["r²SCAN+rVV10 single point with electric field gradients (22 atoms, 80 k-points, spin-polarised): 82 s on 16 vCPUs (Intel Xeon).", "r²SCAN+rVV10 single point (22 atoms, 80 k-points, spin-polarised): 2.0 min on 16 vCPUs (Intel Xeon).", "Together these used 55 vCPU-minutes."]}}